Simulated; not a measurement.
{"formula": "Pb3BiV3O12", "space_group": "Cc", "property": "relaxed structure and ground state", "method": {"name": "vdW-DF2", "program": "VASP 6.6.1", "in_general": "The crystal is relaxed with density functional theory in VASP, a plane-wave PAW code, using vdW-DF2, a nonlocal van der Waals functional, with spin. DFT starts from a learned potential's guess (PET-MAD or PET-OMat) where that lies near the starting structure, and from the starting structure too where the guess goes far. A few collinear magnetic orders are tried wherever a moment survives, and the relaxation keeps the starting symmetry unless such an order lowers it. All this is at 0 K, for perfectly ordered crystals, without zero-point energy, spin–orbit coupling or a Hubbard U. VASP gives the energies, forces and stresses, and our own optimiser moves the atoms and the cell, with the stress corrected for the finite cutoff.", "caveats": ["Spin–orbit coupling, which is left out, may narrow this gap. In our tests on 266 insulators with bismuth, pooled over methods from PBE and r²SCAN to hybrids and G₀W₀, it took 0.45 eV off the gap in the median, and up to 1.7.", "The real crystal is cubic, with Pb and Bi mixed on one site. This is an ordered model of it."]}, "values": {"volume_Å3_per_atom": 18.0, "density_g_per_cm3": 5.71, "formation_energy_eV_per_atom": -2.247, "band_gap_eV": 2.6, "least_direct_gap_eV": 2.69, "magnetic_order": "none"}, "structure": {"cell": {"a": 11.108, "b": 15.71, "c": 9.608, "beta": 125.3}, "sites": [["Pb", "4a", 0, -0.0015, 0], ["Pb", "4a", 0.0822, 0.422, 0.3461], ["Pb", "4a", 0.0951, 0.2505, 0.6848], ["Bi", "4a", 0.3377, 0.1637, 0.3449], ["V", "4a", 0.2517, 0.3718, 0.0979], ["V", "4a", 0.3139, 0.0627, 0.9694], ["V", "4a", 0.4435, 0.3105, 0.7147], ["O", "4a", 0.0526, 0.1202, 0.1875], ["O", "4a", 0.0697, 0.345, 0.9239], ["O", "4a", 0.1503, 0.08, 0.7732], ["O", "4a", 0.2558, 0.3321, 0.5773], ["O", "4a", 0.2576, 0.4064, 0.2727], ["O", "4a", 0.2833, 0.0763, 0.1292], ["O", "4a", 0.3106, 0.4544, 0.0319], ["O", "4a", 0.3617, 0.2806, 0.1567], ["O", "4a", 0.3807, 0.0418, 0.4883], ["O", "4a", 0.4442, 0.1326, 0.9939], ["O", "4a", 0.4718, 0.2066, 0.6708], ["O", "4a", 0.4946, 0.3227, 0.9222]], "relaxed_in": "vdW-DF2", "starting_structure": "a calculated one from the Materials Project", "before_relaxation": {"space_group": "Cc", "cell": {"a": 11.003, "b": 15.57, "c": 9.503, "beta": 125.3}, "sites": [["Pb", "4a", 0, 0.0002, 0], ["Pb", "4a", 0.0864, 0.4191, 0.3472], ["Pb", "4a", 0.0964, 0.2487, 0.6815], ["Bi", "4a", 0.3428, 0.1626, 0.3451], ["V", "4a", 0.2538, 0.3735, 0.096], ["V", "4a", 0.3171, 0.0626, 0.9686], ["V", "4a", 0.4443, 0.3114, 0.7163], ["O", "4a", 0.055, 0.116, 0.1949], ["O", "4a", 0.0702, 0.3467, 0.9161], ["O", "4a", 0.1553, 0.0787, 0.7672], ["O", "4a", 0.2532, 0.3279, 0.5711], ["O", "4a", 0.2575, 0.405, 0.2728], ["O", "4a", 0.2792, 0.0784, 0.1244], ["O", "4a", 0.314, 0.4598, 0.0364], ["O", "4a", 0.3662, 0.2824, 0.1552], ["O", "4a", 0.3874, 0.0427, 0.491], ["O", "4a", 0.4486, 0.1339, 0.9962], ["O", "4a", 0.4806, 0.208, 0.675], ["O", "4a", 0.4862, 0.3248, 0.9222]]}}, "notes_on_the_results": {"notes": ["Relaxed Pb₃BiV₃O₁₂: space group Cc, 38 atoms in the primitive cell, 18.00 Å³ per atom, 5.71 g/cm³", "Neighbours: Pb1 and Pb3 have 6 O at 2.38 to 2.90 Å. Pb2 has 6 O (3 at 2.39 to 2.46 and 3 at 2.76 to 2.87 Å). Bi has 6 O (3 at 2.23 to 2.26 and 3 at 2.66 to 2.70 Å). V1, V2 and V3 have 4 O at 1.72 to 1.78 Å [VO₄ tetrahedron]. O1, O8 and O11 have 1 V at 1.75 to 1.76 Å, 1 Pb at 2.45 to 2.50 Å and 1 Bi at 2.66 to 2.70 Å. O2, O6 and O9 have 1 V at 1.77 to 1.78 Å, 1 Bi at 2.23 to 2.26 Å (V–O–Bi 142 to 143°) and 1 Pb at 2.87 to 2.90 Å. O3 and O5 have 1 V at 1.72 to 1.73 Å and 2 Pb at 2.44 to 2.77 Å. O4, O7, O10 and O12 have 1 V at 1.72 to 1.74 Å and 2 Pb (1 at 2.38 to 2.45 and 1 at 2.76 to 2.86 Å). The shortest Pb–V distance is 3.79 Å and Bi–V 3.80 Å.", "Formation energy: −2.247 eV per atom, from fcc Pb (space group Fm-3m), rhombohedral Bi (space group R-3m), bcc V (space group Im-3m) and O₂ molecules.", "Magnetism: no moments survive from a start with parallel spins.", "Band gap (vdW-DF2): 2.60 eV, indirect, from the zone-boundary point k = (1, 0, −0.5) to a point near k = (0.08, 0.44, 0.12). The least direct gap is 2.69 eV, at a point near k = (0.03, 1, −0.41). Spin–orbit coupling, which is left out, may narrow this gap. In our tests on 266 insulators with bismuth, pooled over methods from PBE and r²SCAN to hybrids and G₀W₀, it took 0.45 eV off the gap in the median, and up to 1.7. Here k is in the reciprocal axes of the conventional cell."]}, "run_times": {"this_calculation": ["The learned potential PET-OMat, first guess at the structure, which DFT may not use (38 atoms): 11 s on 4 vCPUs (AMD EPYC).", "VASP, vdW-DF2 single point, 2 runs (38 atoms): 5.2 min (8 k-points, spin-polarised, light settings) and 22 min (3×3×3 k-mesh) on 32 vCPUs (AMD EPYC).", "The learned potential PET-OMat, finite-difference Hessian to precondition DFT's relaxation (38 atoms): 20 s on 4 vCPUs (AMD EPYC).", "VASP, vdW-DF2 relaxation (38 atoms, 8 k-points, 9 steps): 28 min on 32 vCPUs (AMD EPYC).", "VASP, vdW-DF2 single point with band energies (38 atoms, 16 k-points, bands at 112 k-points): 45 min on 32 vCPUs (AMD EPYC).", "Together these used 53 vCPU-hours."]}}